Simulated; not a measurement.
{"fragment": "Ta(CH3)3Cl2", "formula": "TaC3H9Cl2", "face": "Al₃Ta(110)", "about": "Part of a network of reactions for the thermal atomic layer deposition of Al3Ta on itself. The slab was cut from the crystal at rev-vdW-DF2's lattice (a = 3.846, c = 8.550 Å), and is 8.1 Å thick, with its lowest 57% of atoms held and Al outermost. In rev-vdW-DF2 it had the lowest surface energy of 23 endings of 9 low-index faces that aren't polar, each in its smallest cell, at chemical potentials midway between those of the film's equilibria with its two neighbouring solids. In rev-vdW-DF2's tests of this slab with Cl, CO and an adatom, a finer k-mesh than the energies' moved an energy of adsorption by up to 0.01 eV (0.7%), a wider cell (where the site was the same) by 0.01 eV (0.6%), and more held layers by 0.04 eV (2.3%), where the percentages are of those energies' mean size.", "method": "Plane-wave PAW DFT. rev-vdW-DF2 made the structures and vibrations, from starts that learned potentials proposed, and r²SCAN+rVV10, optB88-vdW and RPBE are single points on those structures. optB88-vdW is close kin to rev-vdW-DF2, so their agreement shows little, and RPBE has no dispersion, so it binds large fragments too weakly. A star marks what is adsorbed. Each fragment is alone in its cell on a clean face, where a film that grows is crowded and rough. Energies are electronic, with no zero-point energy unless they say so. The slab is Al66Ta18, with its lowest 48 atoms held, in a cell of 1.40 nm² by 27.5 Å, with a dipole correction. Its k-mesh is 2×2 shifted for structures and 3×3 for energies, which are extrapolated from a Gaussian smearing of 0.2 eV. Each energy had a search for lower electronic states. rev-vdW-DF2's also tested for a magnet, and the other methods have spin only where it found one. Free molecules and solids were relaxed in rev-vdW-DF2 too, in cells and meshes of their own, and each method has one cutoff for them and the slab. Atoms count as bonded within 1.22 times the sum of their covalent radii plus 0.1 Å, and hollows of different stacking aren't told apart. Wavenumbers are with the slab held still, so by the reduced mass the stretch of a bond to one of its atoms is too low, by up to about half where that atom is much the lighter.", "search": "The learned potential PET-MAD relaxed 112 starts, which were made by bringing the free molecule down onto the face, so a form that lies behind a barrier isn't among them. It then tried 96 changes to the lowest. Another learned potential relaxed 144 more starts. DFT relaxed 5 of the proposed structures. Its metal stayed off the slab. ", "known_errors": ["Against 9 binding energies of H, O and small molecules on Ru, Rh and Ir, derived from measurements, the mean absolute error was 0.33 eV (29% of the mean size) in rev-vdW-DF2, 0.49 (43%) in r²SCAN+rVV10, 0.33 (29%) in optB88-vdW and 0.29 (25%) in RPBE. In rev-vdW-DF2, all of them were too strong. RPBE's error is mostly that of NH₃ and two alkanes, which it binds too weakly or not at all. In rev-vdW-DF2, 7 differences between them of over 0.2 eV (0.61 on average) were 25% off, and 100% had the right sign. So rev-vdW-DF2 missed our pass mark (0.2 eV and 25%, with differences under 50% off and 85% right in sign). Trends between faces are barely tested. No measured case had a halogen, a precursor or a large ligand, or was on Mo or a compound.", "In all 26 whole reactions that were checked against tabulated enthalpies (of metal halides, carbonyls and RuO₄), all four methods put the way from the gaseous precursor to the film too far uphill, by a mean 1.6 to 1.9 eV a molecule (47% to 57% of the mean size). Their spread doesn't show this error, and how it's shared among the steps is unknown.", "A random 75 early fragments were searched again, about three times as hard and from another seed. In rev-vdW-DF2 that found a state over 0.1 eV lower (3% of a mean formation energy) in 6 of them, by at most 0.8 eV. The larger ones among them had had about 50 to 65 starts on PET-MAD, where later ones have 112."], "adsorption_energy_eV": {"reaction": "Ta(CH3)3Cl2(g) → Ta(CH3)3Cl2*", "rev-vdW-DF2": -0.57, "r²SCAN+rVV10": -0.56, "optB88-vdW": -0.66, "RPBE": 0.19, "range": "0.85 eV, 172% of their mean size (0.10 eV without RPBE)", "signs": "differ, but only by RPBE's"}, "formation_energy_eV": {"reaction": "Ta(solid) + 3 CH4(g) + 2 HCl(g) → Ta(CH3)3Cl2* + 2.5 H2(g)", "rev-vdW-DF2": 0.31, "r²SCAN+rVV10": 0.22, "optB88-vdW": -0.05, "RPBE": 1.25, "range": "1.30 eV, 284% of their mean size (0.36 eV without RPBE)", "signs": "differ"}, "desorption": {"about": "Whole, by detailed balance with an ideal gas, assuming that every collision sticks with no barrier, on 15 sites a nm². It may react sooner. The adsorbate's atoms vibrate harmonically on a rigid slab, with imaginary modes and those under 50 cm⁻¹ raised to that, which understates the entropy of what is loosely bound.", "°C": [200, 300, 400], "rev-vdW-DF2_zero_point_change_on_adsorbing_eV": -0.01, "free_energy_of_adsorption_at_10_Pa_eV": {"rev-vdW-DF2": [0.71, 0.96, 1.22], "r²SCAN+rVV10": [0.71, 0.97, 1.22], "optB88-vdW": [0.61, 0.87, 1.12]}, "log10_rate_constant_per_s": {"rev-vdW-DF2": [11.2, 12.1, 12.7], "r²SCAN+rVV10": [11.2, 12.1, 12.7], "optB88-vdW": [10.2, 11.2, 12.0], "range": [1.0, 0.9, 0.7]}, "unbound_at_this_structure_or_too_weakly_bound_for_a_rate_in": ["RPBE"]}, "in_rev-vdW-DF2": {"bonded": "Cl to 1 Al", "bonds_to_the_slab_Å": {"Cl15–Al(s)": [2.65]}, "own_bonds_Å": {"Ta1–C2": 2.15, "Ta1–C6": 2.14, "Ta1–C10": 2.13, "Ta1–Cl14": 2.3, "Ta1–Cl15": 2.42}, "bader_charge_e": -0.25, "bader_charges_e": {"Ta1": 2.22, "C2": -0.44, "C6": -0.47, "C10": -0.47, "Cl14": -0.55, "Cl15": -0.68}, "work_function_eV": {"clean": 4.01, "with_it": 3.87}, "largest_move_of_a_slab_atom_Å": 0.07, "wavenumbers_cm-1": "12 20 30 36 44 55 70 80 98 107 127 161 168 184 219 224 267 355 457 504 506 520 602 609 622 641 648 1147 1153 1167 1350 1357 1363 1367 1371 1380 2859 2874 2919 2950 2956 2993 3006 3008 3021", "structure_Å": "Ta1 0.00 0.00 4.21; C2 0.19 -1.51 5.73; H3 -0.62 -2.26 5.62; H4 0.14 -1.09 6.74; H5 1.15 -2.04 5.61; C6 1.73 0.74 3.21; H7 2.03 1.75 3.54; H8 1.52 0.77 2.12; H9 2.59 0.06 3.35; C10 -1.91 0.42 3.36; H11 -2.61 -0.41 3.56; H12 -2.35 1.36 3.72; H13 -1.78 0.49 2.26; Cl14 -0.07 1.72 5.74; Cl15 0.13 -1.86 2.68; Al(s) 0.30 -1.44 0.07"}, "run_times": ["a search for a fragment's poses with the learned potential PET-MAD (99 atoms): 643 s on 16 vCPUs (AMD EPYC).", "relaxations with a learned potential, and not DFT (99 atoms): 30 s on one shared H100.", "rev-vdW-DF2 relaxation of a slab, 7 runs (84 to 99 atoms): 35 to 1,279 s each on 16 vCPUs (AMD EPYC, Intel Xeon).", "rev-vdW-DF2 single point on a slab, with a search for lower electronic states, 3 runs (84 to 99 atoms): 17 to 468 s each on 16 vCPUs (AMD EPYC).", "r²SCAN+rVV10 single point on a slab, with a search for lower electronic states, 2 runs (84 to 99 atoms): 101 to 155 s each on 16 vCPUs (AMD EPYC).", "optB88-vdW single point on a slab, with a search for lower electronic states, 2 runs (84 to 99 atoms): 38 to 65 s each on 16 vCPUs (AMD EPYC).", "RPBE single point on a slab, with a search for lower electronic states, 2 runs (84 to 99 atoms): 43 to 54 s each on 16 vCPUs (AMD EPYC).", "rev-vdW-DF2 force constants of an adsorbate by finite differences in the DFT code, 3 runs (99 atoms): 508 to 1,106 s each on 16 vCPUs (AMD EPYC)."]}